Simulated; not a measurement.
{"formula": "Li3AgO3", "space_group": "P4_2/mnm", "property": "relaxed structure and formation energy", "method": {"name": "r²SCAN", "program": "dft", "known_error": "On oxides and halides in our tests, it missed measured formation enthalpies by 0.07 eV per atom and volumes by 1% on average. Its competing phases and elements may have used any of our builds. Put on one zero, their energies agreed within 0.13 meV per atom in nine of ten, but about one magnetic run in fifty ended in another state."}, "notes": ["A learned potential took the relaxation's first steps, and DFT finished it. No distortion of lower symmetry was looked for, except any that an order of spins or orbitals brings, so the crystal may be unstable against one.", "The hull is built from a list of measured and predicted phases of these elements, in the same method. Most of those were relaxed by a learned potential and then loosely by DFT, which in a few left the potential's cell as it was.", "In our tests the cohesive energies of 22 transition metals missed by 0.4 eV per atom on average, and a compound carries its elements' errors in proportion.", "A label such as Li1 counts that element's sites, in the structure's order.", "The formation energy is relative to bcc Li, fcc Ag and O₂ molecules.", "Our list of phases has no other structure of this formula, so none was compared.", "In our tests on oxides and fluorides of Cu or Ag that is beyond divalent, the gap in r²SCAN was typically 45 to 65% narrower than HSE06's, which may itself be too wide."], "structure": {"cell": {"a": 9.117, "c": 3.527}, "sites": [["Li", "4f", 0.1704, 0.1704, 0], ["Li", "8i", 0.1442, 0.5915, 0], ["Ag", "4f", 0.3835, 0.3835, 0], ["O", "4g", 0.3921, 0.6079, 0], ["O", "8i", 0.1663, 0.3826, 0]], "relaxed_in": "r²SCAN", "before_relaxation": {"source": "a calculated one from the Open Quantum Materials Database", "space_group": "P4_2/mnm", "cell": {"a": 9.128, "c": 3.514}, "sites": [["Li", "4f", 0.1693, 0.1693, 0], ["Li", "8i", 0.1428, 0.5907, 0], ["Ag", "4f", 0.3825, 0.3825, 0], ["O", "4g", 0.3912, 0.6088, 0], ["O", "8i", 0.163, 0.3821, 0]]}}, "values": {"formation_energy_eV_per_atom": -1.434, "energy_above_hull_meV_per_atom": 0, "cohesive_energy_eV_per_atom": 3.74, "band_gap_eV": 1.66, "gap_is_direct": false, "least_direct_gap_eV": 1.85, "density_g_per_cm3": 4.0, "volume_Å3_per_atom": 10.47, "magnetic_order": "none", "dimensions_of_bonding": 3, "is_polar": false, "nearest_neighbours_Å": {"Li–O": 1.91, "Ag–O": 1.98}, "neighbours": {"Li1": "4 O (2 at 1.93 and 2 at 1.94 Å) [LiO₄, with angles of 92, 107 and 131°]", "Li2": "4 O (2 at 1.91, 1 at 1.92 and 1 at 2.27 Å) [LiO₄, with angles of 88, 96, 112 and 135°]", "Ag": "4 O (2 at 1.98 and 2 at 2.05 Å) [AgO₄ square, angles 86 to 92°]", "O1": "4 Li (2 at 1.94 and 2 at 2.27 Å) and 2 Ag at 2.05 Å", "O2": "4 Li (2 at 1.91, 1 at 1.92 and 1 at 1.93 Å) and 1 Ag at 1.98 Å"}, "shortest_distances_of_other_pairs_Å": {"Li–Li": 2.55, "Li–Ag": 2.75, "Ag–Ag": 3.0}, "lowest_mixture_of_other_formulas": [{"formula": "LiAgO2", "space_group": "P4_2/mmc", "share_of_atoms": 0.571, "formation_energy_eV_per_atom": -0.899, "structure_is_from": "OQMD"}, {"formula": "Li2O", "space_group": "Fm-3m", "share_of_atoms": 0.429, "formation_energy_eV_per_atom": -1.982, "structure_is_from": "the Materials Project"}], "energy_above_that_mixture_meV_per_atom": -71}, "notes_on_the_results": {"notes": ["Through its 4 O, Li1 shares edges with 4 Li and 1 Ag, and corners with 4 Li (Li–O–Li 131 to 175°) and 4 Ag. Through its 4 O, Li2 shares edges with 2 Li and 1 Ag, and corners with 8 Li (Li–O–Li 95 to 175°) and 3 Ag. Through its 4 O, Ag shares edges with 3 Li and 1 Ag, and corners with 10 Li.", "The relaxed crystal is itself among the listed phases, one built by analogy with a form of Li₃AuO₃.", "No moments survive from a start with parallel spins.", "The band gap is indirect, from Γ to A. The least direct gap lies at Γ."]}, "run_times": {"relaxation_and_ground_state": ["The learned potential PET-MAD, first guess at the structure, which DFT may not use (28 atoms): 11 s on 4 vCPUs (AMD EPYC).", "r²SCAN single point, 2 runs (28 atoms): 23 s (32 k-points, spin-polarised) and 28 s (126 k-points) on 4 vCPUs (Intel Xeon).", "r²SCAN relaxation (28 atoms, 32 k-points, 6 steps): 27 s on 4 vCPUs (Intel Xeon).", "r²SCAN single point with band energies (28 atoms, 32 k-points, bands at 33 k-points): 11 s on 16 vCPUs (Intel Xeon).", "r²SCAN single point with band energies, 2 runs (28 atoms, 32 k-points): 17 s (bands at 5 k-points) and 20 s (bands at 11 k-points) on 4 vCPUs (Intel Xeon).", "Together these used 11 vCPU-minutes."]}}